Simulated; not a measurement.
{"formula": "ZrMn3Rh4", "space_group": "Im-3m", "property": "magnetocrystalline anisotropy and orbital moments", "method": {"name": "r²SCAN with spin–orbit coupling, by second variation with a local stand-in for r²SCAN's exchange–correlation kernel in the spins' response", "program": "dft", "known_error": "We haven't tested its orbital moments against measurements."}, "notes": ["These values belong to the calculated collinear order, which may well not be the real one, and another order would have others.", "Orbital moments are means over a site's atoms, within atomic spheres, in second variation, and positive where parallel to the atom's spin.", "The finest k-mesh has 343 points, with 76 empty bands and a smearing of 0.1 eV.", "The remaining notes are on the crystal's structure and ground state.", "r²SCAN can give a metal moments that are too large, or that the real one lacks, and can choose the wrong order.", "r²SCAN's large moments on Mn made several metals' volumes over 5% too large in our tests."], "structure": {"cell": {"a": 6.205}, "sites": [["Zr", "2a", 0, 0, 0], ["Mn", "6b", 0, 0.5, 0.5], ["Rh", "8c", 0.25, 0.25, 0.25]], "relaxed_in": "r²SCAN", "starting_structure": "a calculated one from the Alexandria database"}, "values": {"anisotropy_constant_MJ_per_m3": null, "spin_magnetisation_T": 1.32, "orbital_moments_μB": {"spins along a": {"Zr": -0.005, "Mn": 0.01, "Rh": 0.017}}}, "ground_state": {"method": "r²SCAN", "program": "dft", "energy_above_hull_meV_per_atom": 0, "magnetic_order": "ferromagnetic"}, "notes_on_the_results": {"notes": ["Spin–orbit coupling is added to the collinear state by second variation. In r²SCAN the spin moments within atomic spheres are Zr −0.22, Mn 3.95, Rh 0.54 μB.", "The crystal and its order are cubic, so to second order in the coupling no direction is favoured. The fourth-order constant that is left isn't calculated. In a metal it is usually some hundredths of a MJ/m³, but can be much more where an atom has a large orbital moment."]}, "run_times": {"this_property": ["r²SCAN single point with force-theorem magnetic anisotropy (8 atoms, 7×7×7 k-mesh, spin-polarised): 24 s on 4 vCPUs (AMD EPYC)."]}}